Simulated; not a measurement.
{"formula": "Rb2InNpO6", "space_group": "Fm-3m", "property": "refractive index and optical absorption", "method": {"name": "r²SCAN by independent particles, moved to HSE06's gap, without excitons, local fields, phonons or spin–orbit coupling", "program": "dft", "known_error": "In our tests on 54 crystals with direct gaps over 1.2 eV, it missed the refractive index measured below the gap by 3% on average, while Abbe numbers were about a quarter too high, and absorption near the edge was often only half the measured."}, "notes": ["The onsets share the error of HSE06's gap. In our three tests on gaps that end in an empty f level, HSE06 without spin–orbit coupling lay 0 to 1.1 eV above the measured optical gap.", "The remaining notes are on the crystal's structure and ground state.", "Where empty 5f levels set the gap, that in r²SCAN can be far narrower than a hybrid functional's, and we haven't tested it against measurement.", "With spin–orbit coupling a gap in r²SCAN is usually too narrow, so it needn't be nearer the real one than the gap without."], "caution": "Some of these results are doubtful; see the notes after them.", "values": {"refractive_index_at_long_wavelengths": 2.12, "electronic_permittivity": 4.48, "refractive_index_at_589_nm": 2.21, "abbe_number": 15, "onset_of_direct_absorption_at_1_per_μm_eV": 3.68, "onset_above_band_gap_eV": 0.89, "onset_of_direct_absorption_at_10_per_μm_eV": 3.78, "direct_absorption_at_589_nm_per_μm": 0, "efficiency_of_an_ideal_solar_cell_0.5_μm_thick_by_direct_absorption_percent": 1.7}, "structure": {"cell": {"a": 8.436}, "sites": [["Rb", "8c", 0.25, 0.25, 0.25], ["In", "4a", 0, 0, 0], ["Np", "4b", 0.5, 0.5, 0.5], ["O", "24e", 0.2602, 0, 0]], "relaxed_in": "r²SCAN", "starting_structure": "a calculated one from the Alexandria database"}, "ground_state": {"method": "r²SCAN", "program": "dft", "energy_above_hull_meV_per_atom": 62, "magnetic_order": "none"}, "notes_on_the_results": {"notes": ["Every transition is moved up by 1.62 eV, which makes the least direct gap 2.81 eV, as in HSE06. That is also its band gap, to within 0.02 eV.", "The transition across r²SCAN's least direct gap, at L, is forbidden or nearly so: its Kane energy 2|p|²/m is under 0.01 eV. No transition at that point up to 3.0 eV higher has a mean Kane energy of 1 eV.", "Direct absorption that is under 1 per μm, but can still matter in a thick piece, begins at the least direct gap of 2.81 eV.", "Up to 10 eV, the mean ε₂, smoothed by 0.1 eV, has 5 peaks, of which the lowest in energy and the most prominent are 5.4 at 3.9 eV, 4.9 at 4.3 eV, 8.6 at 6.2 eV and 3.8 at 8.1 eV.", "Sunlight (AM1.5G) offers 3.2 mA/cm² above the band gap of 2.79 eV, of which a film 500 nm thick on a mirror, with no reflection at its front, absorbs 0.7. With only the radiative loss of a perfect absorber with that gap, a film's efficiency would be 1.7%. That is as uncertain as the absorption near the edge.", "The shift exceeds the gap that it corrects, so the strength of the absorption near the edge is uncertain. With an empty 5f shell, the real absorption can begin far under HSE06's gap. UO₃'s begins about 1 eV under it (Wei et al., Chem. Sci. 16, 6744, 2025), and uranyl salts absorb from 2.5 eV (Skrodzki et al., Sci. Rep. 8, 11629, 2018), though our HSE06 gives UO₂F₂ a gap of 5.0 eV. If p, d or f levels of Np form a band edge, spin–orbit coupling mixes them, which can brighten a weak or forbidden transition, though not one that parity forbids. r²SCAN misplaces the f levels of Np, so the transitions from or to them are unreliable.", "Spin–orbit coupling, which is left out, narrows the least direct gap by 0.44 eV, and may move the onsets by as much. The Abbe number would be lower, with the edge so near to blue light. A solar cell's efficiency could be far from this one."]}, "run_times": {"this_property": ["HSE06 single point with band energies (10 atoms, 5×5×5 k-mesh, bands at 5 k-points): 76 s on 16 vCPUs (Intel Xeon).", "r²SCAN single point with independent-particle optics, 2 runs (10 atoms, 5×5×5 k-mesh): 12 s (1 k-point for the optics, 26 empty bands) and 50 s (44 empty bands, k·p interpolation between the k-points) on 4 vCPUs (Intel Xeon).", "Together these used 24 vCPU-minutes."]}}